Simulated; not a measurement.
{"formula": "KMn(CO3)F", "space_group": "P-6c2", "property": "orbital make-up of the electronic states", "method": {"name": "r²SCAN+U (U = 1.7 eV on Mn), with Löwdin's projections of the states", "program": "our DFT code", "known_error": "In our tests on eleven compounds of Cr to Ni, VASP's U, which acts on other orbitals than our DFT code's, gave the d states 1 to 9 points more of the valence edge, in one made the lowest empty state another band's, and moved the d states' centre up by up to 0.4 eV and the anion's p down by up to 0.6 in the five where those were compared, while another choice of orbitals often changes a share by 10 to 60% of itself."}, "notes": ["Our DFT code projects the states on free atoms' orbitals, made orthogonal by Löwdin's method, and our own script averages over energy, so counts and shares are approximate.", "A shell's centre is the mean energy of the middle 80% of its filled states, over all its element's atoms, and its marks are the means around their 10% and 90% points. Its count includes its share of the bonds, so a formally empty shell has one too.", "What a shell has below the lowest energy that is counted, as in the 2s bands of N, O and F, is left out, so its count can be short.", "Energies are from the valence-band top, and states are counted down to −12 eV, or −17 for K 3p. A shell may have gaps between its marks, so its centre is a mean and needn't be a level. Weight in a distant band can pull a mark far out, and the centre too.", "The U lowers the filled states of the shell that it acts on and raises the empty ones, so these figures depend on its size.", "The shares of the highest filled and the lowest empty state are means over any states that are degenerate with them. Those within 0.3 eV can differ, since a flatter band nearby can outweigh that state.", "The remaining notes are on the crystal's structure and ground state.", "In our tests on oxides of divalent Mn or Ni, the gap in r²SCAN with a U was mostly too narrow, by up to 1.8 eV.", "r²SCAN+U can choose the wrong magnetic order, or give one to a crystal that really has none."], "caution": "Some of these results are doubtful; see the notes after them.", "values": {"filled_shells": {"K 3p": {"electrons_per_atom": 6.0, "centre_eV": -12.12, "lower_mark_eV": -12.2, "upper_mark_eV": -12.0}, "Mn 3d": {"electrons_per_atom": 5.2, "centre_eV": -1.95, "lower_mark_eV": -4.6, "upper_mark_eV": -0.3}, "C 2p": {"electrons_per_atom": 1.4, "centre_eV": -6.63, "lower_mark_eV": -7.1, "upper_mark_eV": -6.0}, "O 2p": {"electrons_per_atom": 4.8, "centre_eV": -3.88, "lower_mark_eV": -7.7, "upper_mark_eV": -1.2}, "F 2p": {"electrons_per_atom": 5.8, "centre_eV": -3.95, "lower_mark_eV": -5.2, "upper_mark_eV": -2.3}}, "shares_within_0.3_eV_of_the_valence_band_top_percent": {"Mn 3d": 57, "O 2p": 26, "F 2p": 14, "the rest": 3}, "shares_within_0.3_eV_of_the_conduction_band_bottom_percent": {"O 2p": 2, "Mn 3d": 1, "the rest": 97}, "shares_of_the_highest_filled_state_percent": {"Mn 3d": 55, "O 2p": 27, "F 2p": 16, "the rest": 2}, "shares_of_the_lowest_empty_state_percent": {"O 2p": 1, "Mn 3d": 1, "the rest": 99}}, "structure": {"cell": {"a": 5.118, "c": 8.456}, "sites": [["K", "2a", 0, 0, 0], ["Mn", "2d", "1/3", "2/3", 0.25], ["C", "2f", "2/3", "1/3", 0.25], ["O", "6k", 0.3949, 0.1094, 0.25], ["F", "2c", "1/3", "2/3", 0]], "relaxed_in": "r²SCAN+U (U = 1.7 eV on Mn)", "starting_structure": "a calculated one from the Open Quantum Materials Database"}, "ground_state": {"method": "r²SCAN+U", "program": "our DFT code", "energy_above_hull_meV_per_atom": 0, "magnetic_order": "antiferromagnetic"}, "notes_on_the_results": {"notes": ["The highest energy at which K 3p holds most of the states is −11.98 eV, and the next band begins 2.85 eV above that.", "The rest of the states lies in shells that aren't named, such as most elements' outer s, or in no orbital, as between the atoms. At the conduction-band bottom it is so large that the named shells are a poor description. Most metals' empty p shells aren't projected on, so their neighbours' counts and shares take in part of that weight."]}, "run_times": {"this_property": ["Our DFT code, r²SCAN+U single point with density of states (28 atoms, 45 k-points, 539-point k-mesh for the density of states, spin-polarised): 90 s on 16 vCPUs (AMD EPYC)."]}}